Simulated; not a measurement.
{"formula": "Y2Ru3RhSi4", "space_group": "P-4m2", "property": "optical response and colour of a metal", "method": {"name": "r²SCAN", "program": "dft", "known_error": "In our tests on 21 metals, its reflectance near 633 nm missed the measured one by 4 percentage points in the median, but by 19 to 28 in copper, TiN and AuAl₂, and in an earlier test by 38 in VN."}, "notes": ["The spectrum is that of independent particles, without local fields or spin–orbit coupling. The free electrons' damping isn't calculated, but taken as 0.1 eV. The transitions between bands are smeared by 0.1 eV, and their lifetimes, which would smooth peaks and dips, are left out.", "A reflectance is a flat surface's at normal incidence, and the colour is that of its mirror reflection in daylight. They and ε are means over polarisations. The film is free-standing and has that mean ε, and the sunlight is AM1.5G. The sphere is far smaller than the wavelength, and a value for a range is a mean over photon energy.", "The lowest plasmon is taken as the first energy at which ε₁ rises through zero with an ε₂ under 2, or under 5 if that zero is sharp. The strongest peak of energy loss can lie far higher. Over 8 eV ε₁ often grazes zero, so the plasmon can be many eV wide, and another zero could have counted. Its energy hasn't been tested against measurement."], "values": {"unscreened_plasma_energy_of_free_electrons_eV": 4.53, "least_unscreened_plasma_energy_over_polarisations_eV": 4.06, "polarisation_of_plasmon_and_onset": "along c", "lowest_plasmon_eV": 18.08, "interband_onset_eV": null, "reflectance_percent": {"450 nm": 42, "550 nm": 47, "633 nm": 48, "650 nm": 47}, "permittivity_at_633_nm": {"ε1": 4.4, "ε2": 16}, "interband_ε2": {"0.5 eV": 32, "0.75 eV": 27, "1 eV": 23, "1.25 eV": 12, "1.5 eV": 13, "2 eV": 16, "3 eV": 8.8, "5 eV": 8.4}, "colour_CIELAB": {"L*": 75, "a*": -4, "b*": 6, "C*": 7}, "sunlight_absorbed_by_an_opaque_piece_percent": 47, "daylight_through_a_10_nm_film_percent": 28, "width_of_hyperbolic_range_eV": 0.0, "absorption_of_a_small_sphere_in_water_um2_per_um3": {"400 to 700 nm": 19, "700 to 1350 nm": 7.4}, "mean_interband_ε2_from_800_to_2500_nm": 21}, "structure": {"cell": {"a": 4.133, "c": 9.642}, "sites": [["Y", "2g", 0, 0.5, 0.2462], ["Ru", "1a", 0, 0, 0], ["Ru", "1b", 0.5, 0.5, 0], ["Ru", "1c", 0.5, 0.5, 0.5], ["Rh", "1d", 0, 0, 0.5], ["Si", "2g", 0, 0.5, 0.6215], ["Si", "2g", 0, 0.5, 0.8823]], "relaxed_in": "r²SCAN", "starting_structure": "a guess, made by putting other elements into another crystal's structure, and relaxing or resizing it with learned potentials"}, "ground_state": {"method": "r²SCAN", "program": "dft", "energy_above_hull_meV_per_atom": 0, "magnetic_order": "none"}, "notes_on_the_results": {"notes": ["The free electrons' plasma energy is 4.53 eV (4.1 across c and 5.4 along c). The plasmon is given for light polarised along c, where the crystal conducts best. That polarisation's ε₁ first rises through zero at 2.19 eV, but with an ε₂ of 9.2 that is too damped to count as a plasmon. The lowest zero that is sharp, or has little loss, is the plasmon at 18.08 eV.", "Up to 8 eV, the mean ε₂ of the transitions between bands has a local peak of 16 at 2.3 eV. For light polarised along c, the ε₂ of the transitions between bands is already over 1 at 0.3 eV, the lowest energy that is looked at, so no onset is given. A clear window, in which it stays under 1 just above the plasmon, is looked for only where the plasmon lies under 5 eV.", "At 633 nm, by axis, ε is 7.7 + 19i across c and −2.2 + 9.8i along c.", "The absorption of a small sphere of it in water has no strong, clear peak between 0.5 and 5 eV, but rises to 47 μm² per μm³ by 5 eV. The sphere's plasmon needs ε₁ near −3.5 and a small ε₂.", "From 1.18 eV to 2.18 eV, ε₁ is negative for one polarisation and positive for another, and that is the widest of several such stretches. But to count as hyperbolic it has to be larger in size than ε₂ in both, and no such range is 0.05 eV wide. Within that stretch it comes nearest at 1.67 eV, where ε is 7.9 + 16i across c and −4.9 + 9.9i along c."]}, "run_times": {"this_property": ["r²SCAN single point with independent-particle optics (10 atoms, 384 k-points, 192-point k-mesh for the optics, 134 bands, k·p interpolation between the k-points): 82 s on 4 vCPUs (AMD EPYC)."]}}